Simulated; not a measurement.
{"formula": "Y8Sb3AsTe4", "space_group": "R-3m", "property": "Mössbauer parameters", "of": {"nucleus": "121Sb"}, "method": {"name": "r²SCAN+rVV10", "program": "dft", "known_error": "In our tests its isomer shifts missed 16 measured ones by 0.5 mm/s on average, and its quadrupole couplings missed 83 measured ones of various elements, three of them Sb's, by 10% in the median."}, "notes": ["The parameters are for atoms at rest. Velocities are for the γ ray of 37.13 keV. The coupling is eQVzz, for the ground level's tabulated quadrupole moment Q of −543 mb (Stone, IAEA, INDC(NDS)-0833, 2021).", "The isomer shift is against InSb, from the density at the nucleus by a straight line that is fitted to the measured shifts of 16 sites. In our tests that line put InSb itself at +0.47 mm/s, and not at zero. How well it ranks similar crystals hasn't been tested.", "Spin–orbit coupling is left out, which can move the gradients at and beside Sb and Te. In our tests it moved some heavy elements' by next to nothing, and Bi's in Bi₂Se₃ by over half."], "values": {"sites": {"Sb": {"isomer_shift_mm_per_s": 1.71, "quadrupole_coupling_mm_per_s": -0.55, "Vzz_1e21_V_per_m2": 1.25, "asymmetry": 0.71, "Vzz_axis": "at 47° to its shortest bond (to Y)"}}}, "structure": {"cell": {"a": 8.636, "c": 21.301}, "sites": [["Y", "6c", 0, 0, 0.2462], ["Y", "18h", 0.1608, 0.8392, 0.5768], ["Sb", "9d", 0.5, 0, 0.5], ["As", "3b", 0, 0, 0.5], ["Te", "3a", 0, 0, 0], ["Te", "9e", 0.5, 0, 0]], "relaxed_in": "r²SCAN+rVV10", "starting_structure": "a calculated one from the Alexandria database"}, "ground_state": {"method": "r²SCAN+rVV10", "program": "dft", "energy_above_hull_meV_per_atom": 12, "magnetic_order": "none"}, "notes_on_the_results": {"notes": ["By Löwdin's projections, Sb's valence shell holds 1.49 s and 4.00 p electrons, of which the p orbital along the axis of Vzz holds 1.34 electrons, and the two across it 1.33 each on average. These counts move charge from anions to cations, so they compare only between sites with like neighbours, and to about 0.03 electron. In our tests an imbalance of under 0.2 electron followed the gradient poorly. In a few test crystals an s electron was worth about −19 mm/s of shift, and a p electron +1."]}, "run_times": {"this_property": ["r²SCAN+rVV10 single point with electric field gradients, 2 runs (16 atoms): 17 s (6×6×6 k-mesh) and 19 s (432 k-points) on 16 vCPUs (AMD EPYC).", "r²SCAN+rVV10 single point (16 atoms, 8×8×8 k-mesh): 34 s on 16 vCPUs (AMD EPYC).", "Together these used 19 vCPU-minutes."]}}